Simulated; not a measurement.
{"formula": "NaNiMnSe3", "space_group": "P2_1/m", "property": "magnetic ground state among collinear orders", "method": {"name": "r²SCAN", "program": "dft", "known_error": "On metals of V to Ni other than oxides and halides in our tests, it told rightly whether a magnet has a net moment or is an antiferromagnet in 82 of 96, made strong magnets' net moments 14% too large on average, and gave moments to 13 of 22 that have no magnetic order. Its competing phases and elements may have used any of our builds. Put on one zero, their energies agreed within 0.13 meV per atom in nine of ten, but about one magnetic run in fifty ended in another state."}, "notes": ["The moments are spins alone, and a site's is that within a sphere whose radius is about 0.4 of its atom's shortest bond.", "A label such as Se1 counts that element's sites, in the structure's order.", "The polarisation is averaged over about 0.1 eV.", "Moments that are too large can reverse the polarisation's sign, as they do in iron.", "In our tests r²SCAN made most magnetic metals' net moments too large, a few by over half. A weak moment can be several times too large, and even a large one may not be real.", "Without a U, r²SCAN can turn an insulating sulfide or selenide with moments into a metal, as r²SCAN did GaV₄S₈ in our tests, though most such metals had no gap in HSE06 either."], "caution": "Some of these results are doubtful; see the notes after them.", "values": {"magnetic_order": "ferrimagnetic", "kind_of_order_is_decided_in_this_method": true, "net_moment_μB_per_formula_unit": 2.23, "magnetisation_T": 0.21, "site_moments_μB": {"Ni": -1.01, "Mn": 3.75, "Se1": -0.15, "Se2": -0.13, "Se3": -0.17}, "spin_polarisation_at_fermi_level_percent": 64, "list_of_orders": [{"order": "parallel spins on Mn with Ni opposed", "energy_meV_per_magnetic_atom": 0}, {"order": "spins opposed in none of the Mn–Mn pairs at 3.71 Å, none at 3.79 Å, all at 6.74 Å and none at 7.17 Å", "energy_meV_per_magnetic_atom": 7.1}, {"order": "spins opposed in none of the Mn–Mn pairs at 3.71 Å, all at 3.79 Å, all at 6.74 Å and none at 7.17 Å", "energy_meV_per_magnetic_atom": 11.7}, {"order": "spins opposed in none of the Mn–Mn pairs at 3.71 Å, all at 3.79 Å, none at 6.74 Å and none at 7.17 Å", "energy_meV_per_magnetic_atom": 16.0}, {"order": "spins opposed in all of the Mn–Mn pairs at 3.71 Å, half at 3.79 Å, half at 6.74 Å and half at 7.17 Å", "energy_meV_per_magnetic_atom": 58}]}, "structure": {"cell": {"a": 7.824, "b": 3.709, "c": 9.064, "beta": 105.95}, "sites": [["Na", "2e", 0.2122, 0.25, 0.2565], ["Ni", "2e", 0.0752, 0.25, 0.5912], ["Mn", "2e", 0.6723, 0.25, 0.1541], ["Se", "2e", 0.11, 0.25, 0.857], ["Se", "2e", 0.554, 0.25, 0.8535], ["Se", "2e", 0.7619, 0.25, 0.4568]], "relaxed_in": "r²SCAN", "starting_structure": "a calculated one from the Alexandria database"}, "ground_state": {"method": "r²SCAN", "program": "dft", "energy_above_hull_meV_per_atom": 72}, "notes_on_the_results": {"notes": ["By their coarse meshes of k-points, the list's energies can be several meV off.", "Spins are parallel out to 2.55 Å, and opposed in all of the Mn–Ni pairs at 3.19 Å and in none of the Mn–Mn pairs at 3.71 Å.", "This is the lowest state found from 22 collinear starts. The list's distances and energies, per Ni or Mn atom, are from rougher runs with fewer k-points, on the structure relaxed from parallel spins. With the full k-points, and relaxed only where that promised a gain, the best other state whose large spins aren't parallel lies 6.5 meV per Ni or Mn atom higher. The list leaves out further states, from +61 up."]}}